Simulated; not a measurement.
{"formula": "Mg16TiAl12", "space_group": "I-43m", "property": "orbital make-up of the electronic states", "method": {"name": "r²SCAN, with Löwdin's projections of the states", "program": "our DFT code", "known_error": "In our tests on 61 crystals, our DFT code and VASP agreed within 0.05 eV on a centre and 1 point on a share nine times in ten, but another choice of orbitals often changes a share by 10 to 60% of itself, and typically moves a centre by 0.1 eV, or by 0.3 for an early metal's d and 0.7 for a metal's p."}, "notes": ["Our DFT code projects the states on free atoms' orbitals, made orthogonal by Löwdin's method, and our own script averages over energy, so counts and shares are approximate.", "A shell's centre is the mean energy of the middle 80% of its filled states, over all its element's atoms, and its marks are the means around their 10% and 90% points. Its count includes its share of the bonds, so a formally empty shell has one too.", "Energies are from the Fermi level, and states are counted down to −17 eV. A shell may have gaps between its marks, so its centre is a mean and needn't be a level. Weight in a distant band can pull a mark far out, and the centre too.", "Densities of states are of both spins, and are converged to about 5%, except beside narrow peaks and in dips. Those at the Fermi level are averaged over about 0.1 eV, so beside a steep edge they take in its tail.", "The remaining notes are on the crystal's structure and ground state.", "r²SCAN can give a metal moments that are too large, or that the real one lacks, and can choose the wrong order."], "caution": "Some of these results are doubtful; see the notes after them.", "structure": {"cell": {"a": 10.396}, "sites": [["Mg", "8c", 0.1715, 0.1715, 0.1715], ["Mg", "24g", 0.143, 0.143, 0.4599], ["Ti", "2a", 0, 0, 0], ["Al", "24g", 0.0894, 0.0894, 0.7261]], "relaxed_in": "r²SCAN", "starting_structure": "a calculated one from the Materials Project"}, "values": {"filled_shells": {"Ti 3d": {"electrons_per_atom": 3.0, "centre_eV": -1.37, "lower_mark_eV": -4.1, "upper_mark_eV": -0.2}, "Al 3p": {"electrons_per_atom": 3.0, "centre_eV": -3.33, "lower_mark_eV": -6.6, "upper_mark_eV": -1.0}}, "states_at_the_fermi_level_per_eV_per_atom": 0.46, "mean_states_per_eV_per_atom_in_ranges_from_the_fermi_level": {"−1.5 to 0 eV": 0.35, "−0.3 to 0 eV": 0.39, "0 to 0.3 eV": 0.45, "0 to 1.5 eV": 0.5}, "shares_at_the_fermi_level_percent": {"Al 3p": 30, "Ti 3d": 16, "the rest": 53}, "states_at_the_fermi_level_per_eV_per_atom_of_its_element": {"Ti 3d": 2.18, "Al 3p": 0.33}}, "ground_state": {"method": "r²SCAN", "program": "our DFT code", "energy_above_hull_meV_per_atom": 49, "magnetic_order": "ferromagnetic", "kind_of_order_is_decided_in_this_method": false}, "notes_on_the_results": {"notes": ["Within 1.5 eV of the Fermi level the density of states, per eV and atom and averaged over about 0.1 eV, is highest (0.57) at +1.00 eV. Within 1.5 eV of the Fermi level it is lowest (0.23) at −0.80 eV.", "The rest of the states lies in shells that aren't named, such as most elements' outer s, or in no orbital, as between the atoms. At the Fermi level it is so large that the named shells are a poor description. Most metals' empty p shells aren't projected on, so their neighbours' counts and shares take in part of that weight.", "The remaining notes are on the crystal's structure and ground state.", "Learned potentials relaxed some other structures of this formula and put them higher, and DFT didn't calculate them, so one may still be lower.", "The magnetic order is undecided, since the lowest states are too close to rank with confidence."]}, "run_times": {"this_property": ["Our DFT code, r²SCAN single point with density of states, 2 runs (29 atoms, 9×9×9 k-mesh for the density of states, spin-polarised): 2.5 min (5×5×5 k-mesh) and 4.5 min (8×8×8 k-mesh) on 16 vCPUs (Intel Xeon)."]}}